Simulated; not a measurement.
{"conductor": "Al (fcc)", "boundary": "Σ5 (001) twist boundary", "disorientation_deg": 36.9, "guest": "Cu", "series": ["The resistance that guests add to the Σ5 (001) twist boundary of Al (fcc)", "The resistance that Cu adds to conductors' grain boundaries"], "method": "Landauer transmission at zero bias between two semi-infinite perfect crystals, from plane-wave PAW DFT in our DFT code, in r²SCAN, PBEsol and LAK (the meta-GGA of Lebeda, Aschebrock and Kümmel), all on one structure. The junction's potential comes from a slab of 140 atoms, with about 15 Å or more of each crystal, k-points that span 38 Å or more, a Gaussian smearing of 0.1 eV and no search for lower electronic states. Each crystal's potential comes from a bulk run of its own. The plane waves fade out smoothly around 450 eV in r²SCAN, 360 eV in PBEsol and 570 eV in LAK. The conductance per area, G, is averaged over the electrons' energies at 300 K, with the atoms at rest, and is summed over 1,230 inequivalent k-points in r²SCAN, which the program refined. With G₁ and G₂ the perfect crystals' ballistic conductances, the specific resistance is 1/G − (1/G₁ + 1/G₂)/2, a formula that takes the arriving electrons' directions to be randomised. 1 fΩ m² is 10⁻¹⁵ Ω m². Those sizes and methods are of the cell with 2.51 guests per nm². The clean boundary has the same cutoffs, in its own repeat.", "structure_found_by": "The clean boundary is flat, ordered and at 0 K. 1,815 trials on interatomic potentials, ranked by the learned potential PET-MAD, proposed its forms. r²SCAN relaxed the best in a periodic bicrystal, whose boundaries are about 15 Å apart, and this is the lowest that ended soundly, or the simplest that ties with it. It was then set between two perfect crystals at r²SCAN's lattice, which were held at the offset of that bicrystal's grains, and r²SCAN relaxed the 24 Å between them again, in a slab with about 7 Å or more of each. At 1.25 guests per nm², a learned potential proposed the guest's sites, r²SCAN relaxed 11 of them, and the lowest sound one was taken. Each denser cell starts from that site in a smaller repeat, with no new search, so it needn't be the lowest form at its coverage, and whether it would form wasn't calculated. Every cell was relaxed as a bicrystal with guests at one of its two boundaries, whose grains could part and slide, and then between perfect crystals as the clean one was. The guests are an ordered array, and not a random one. The dilute guest had no moment over 0.1 μB, so no cell has spin.", "tests": "On 15 ordered grain boundaries in 11 conductors, 25 Å of each crystal in the slab changed the resistance by at most 0.5%. Relaxing a region about 10 Å thicker around each of those boundaries changed its resistance by at most 2%. As a second code, SIESTA with TBtrans repeated 200 of our smaller ordered boundaries in PBEsol, on the same structures and by the same formula. Of those, 95 had a guest, and 183 were drawn at random. It gave no result on 2 more. Our DFT code's whole resistance differed from SIESTA's by a median 1.3%, and by at most 20%. In seven null tests, in which the guest was the host's own atom in a shaken supercell, the resistance came within 1.5% of the clean boundary's, and our margin for a real change is twice that. Without the refined run, what the guests add in the main method moved by a median 0.2% of the clean boundary's resistance, and by at most 3%, in 51 cells of 19 cases. A null test at copper's coherent twin was then 3.6% off, so without that run the margin is 7% at a boundary that reflects under a tenth.", "lab_check": "We found no usable measurement of what a known amount of an impurity adds to a boundary's resistance. On elemental metals' clean boundaries this method missed its lab check, as in earlier studies, since real polycrystals resisted up to several times as much.", "the_dilute_site": {"about": "In r²SCAN, PBEsol and RPBE, on r²SCAN's structures, scaled to each method's lattice, at a fixed length and at 0 K. A negative energy favours the boundary over the guest's lowest site in the bulk. In 20 tests, twice the area moved such an energy by about 0.04 eV on average (3 to 6% of the mean size), and by 0.2 eV at most. The lab check above isn't of these energies.", "sort": "in place of Al", "distance_from_the_boundary's_plane_A": 1.48, "segregation_energy_eV": {"r²SCAN": -0.28, "PBEsol": -0.29, "RPBE": -0.22}}, "by_coverage": [{"guests_per_nm2": 1.25, "guests'_spacing_along_their_rows_and_between_those_A": [8.9, 9.0], "doubts": ["Some of these results are doubtful; see the notes after them."], "results": {"r²SCAN": {"specific_resistance_fOhm_m2": 0.284, "conductance_per_fOhm_m2": 1.035, "perfect_crystal's_ballistic_conductance_per_fOhm_m2": 1.46, "percent_of_channels_reflected": 29.4, "percent_that_must_reflect_for_want_of_a_channel_at_the_same_wavevector_of_this_cell": 5.0, "program's_estimate_of_the_k_sum's_error_in_the_conductance_percent": 0.7}, "PBEsol": {"specific_resistance_fOhm_m2": 0.228, "conductance_per_fOhm_m2": 1.14, "perfect_crystal's_ballistic_conductance_per_fOhm_m2": 1.54, "percent_of_channels_reflected": 26.0, "percent_that_must_reflect_for_want_of_a_channel_at_the_same_wavevector_of_this_cell": 5.0, "program's_estimate_of_the_k_sum's_error_in_the_conductance_percent": 0.7}, "LAK": {"specific_resistance_fOhm_m2": 0.303, "conductance_per_fOhm_m2": 1.001, "perfect_crystal's_ballistic_conductance_per_fOhm_m2": 1.44, "percent_of_channels_reflected": 30.3, "percent_that_must_reflect_for_want_of_a_channel_at_the_same_wavevector_of_this_cell": 5.0, "program's_estimate_of_the_k_sum's_error_in_the_conductance_percent": 0.7}}, "clean_boundary's_specific_resistance_fOhm_m2": {"r²SCAN": 0.282, "PBEsol": 0.222, "LAK": 0.302}, "added_resistance_fOhm_m2": {"r²SCAN": 0.002, "PBEsol": 0.006, "LAK": 0.001}, "added_as_percent_of_the_clean": {"r²SCAN": 1, "PBEsol": 3, "LAK": 0}, "agreement": "The change is within our margin of 3% in every method.", "in_r²SCAN": {"guest's_neighbours_within_1.25_times_its_shortest_bonds_A": {"Al": [2.52, 2.56, 2.56, 2.59, 2.59, 2.59, 2.64, 2.64, 2.65]}, "widening_over_the_clean_boundary_A": 0.0, "grains'_slide_from_the_start_A": 0.63, "largest_change_in_a_distance_under_3.5_A_from_the_start_A": 1.25, "guest's_Bader_charge_e": "left out, as the program doubted its basins"}, "notes_on_the_results": {"doubts": ["From its start at the searched site the grains slid by 0.6 Å, and neighbours' distances changed by up to 1.2 Å. So the boundary has changed its form, and the added resistance includes that.", "In r²SCAN and PBEsol and LAK this cell or the clean one lacks the second, refined self-consistent run, so their difference is less sure."]}}, {"guests_per_nm2": 2.51, "guests'_spacing_along_their_rows_and_between_those_A": [6.3, 6.3], "doubts": ["Some of these results are doubtful; see the notes after them."], "results": {"r²SCAN": {"specific_resistance_fOhm_m2": 0.282, "conductance_per_fOhm_m2": 1.036, "perfect_crystal's_ballistic_conductance_per_fOhm_m2": 1.46, "percent_of_channels_reflected": 29.2, "percent_that_must_reflect_for_want_of_a_channel_at_the_same_wavevector_of_this_cell": 6.0, "program's_estimate_of_the_k_sum's_error_in_the_conductance_percent": 0.6}, "PBEsol": {"specific_resistance_fOhm_m2": 0.232, "conductance_per_fOhm_m2": 1.136, "perfect_crystal's_ballistic_conductance_per_fOhm_m2": 1.54, "percent_of_channels_reflected": 26.3, "percent_that_must_reflect_for_want_of_a_channel_at_the_same_wavevector_of_this_cell": 5.0, "program's_estimate_of_the_k_sum's_error_in_the_conductance_percent": 0.5}, "LAK": {"specific_resistance_fOhm_m2": 0.3, "conductance_per_fOhm_m2": 1.004, "perfect_crystal's_ballistic_conductance_per_fOhm_m2": 1.44, "percent_of_channels_reflected": 30.1, "percent_that_must_reflect_for_want_of_a_channel_at_the_same_wavevector_of_this_cell": 6.0, "program's_estimate_of_the_k_sum's_error_in_the_conductance_percent": 0.7}}, "clean_boundary's_specific_resistance_fOhm_m2": {"r²SCAN": 0.282, "PBEsol": 0.222, "LAK": 0.302}, "added_resistance_fOhm_m2": {"r²SCAN": 0.0, "PBEsol": 0.009, "LAK": -0.002}, "added_as_percent_of_the_clean": {"r²SCAN": 0, "PBEsol": 4, "LAK": -1}, "agreement": "The change is within our margin of 3% in some of the methods.", "in_r²SCAN": {"guest's_neighbours_within_1.25_times_its_shortest_bonds_A": {"Al": [2.51, 2.55, 2.56, 2.57, 2.58, 2.6, 2.61, 2.62, 2.62]}, "widening_over_the_clean_boundary_A": -0.05, "grains'_slide_from_the_start_A": 0.66, "largest_change_in_a_distance_under_3.5_A_from_the_start_A": 0.57, "guest's_Bader_charge_e": "left out, as the program doubted its basins"}, "notes_on_the_results": {"doubts": ["From its start at the searched site the grains slid by 0.7 Å, and neighbours' distances changed by up to 0.6 Å. So the boundary has changed its form, and the added resistance includes that.", "In r²SCAN and PBEsol and LAK this cell or the clean one lacks the second, refined self-consistent run, so their difference is less sure."]}}], "the_boundary": {"about": "In r²SCAN, for the clean boundary in the periodic bicrystal. A bond joins atoms within 3.41 Å. An atom is disturbed if its neighbours lie, as a root mean square, over a tenth of the shortest bond from their places in either grain.", "lattice_constants_A": [3.995, 3.995, 3.995], "energy_J_m2": 0.483, "excess_volume_A3_per_A2": 0.28, "repeat's_area_A2": 39.9, "the_boundary's_plane_is": "no mirror or glide plane", "disturbed_atoms_per_nm2": 25.1, "net_bonds_missing_per_nm2": 20.1, "shortest_distances_A": {"bicrystal": {"Al–Al": 2.61}, "bulk": {"Al–Al": 2.82}}}, "structure_at_2.51_guests_per_nm2": {"guest's_place_among_the_atoms_between_counted_from_0": 25, "repeat_in_the_plane_A": [[6.3161, 0.0, 0.0], [0.0, 6.3161, 0.0]], "lower_crystal": {"fills_the_heights_below_A": 3.192, "vectors_A": [[-1.2632, 2.5264, 0.0], [-2.5264, -1.2632, 0.0], [1.8948, -0.6316, 1.9973]], "atoms_A": [["Al", 3.493, 3.863, 6.188]]}, "atoms_between_A": [["Al", 1.597, 4.477, 4.193], ["Al", 5.388, 3.215, 4.193], ["Al", 2.862, 1.951, 4.193], ["Al", 0.335, 0.688, 4.196], ["Al", 4.124, 5.741, 4.193], ["Al", 3.492, 3.828, 6.198], ["Al", 0.967, 2.563, 6.197], ["Al", 4.757, 1.303, 6.197], ["Al", 2.228, 0.037, 6.197], ["Al", 6.017, 5.093, 6.198], ["Al", 5.394, 3.184, 8.2], ["Al", 2.865, 1.91, 8.199], ["Al", 0.334, 0.652, 8.203], ["Al", 4.119, 5.711, 8.202], ["Al", 1.593, 4.438, 8.201], ["Al", 3.496, 3.793, 10.186], ["Al", 4.771, 1.283, 10.208], ["Al", 0.982, 2.511, 10.207], ["Al", 6.003, 5.077, 10.211], ["Al", 2.206, -0.013, 10.21], ["Al", 1.563, 4.406, 12.184], ["Al", 4.132, 5.708, 12.184], ["Al", 2.845, 1.843, 12.198], ["Al", 5.427, 3.121, 12.199], ["Al", 0.336, 0.624, 12.386], ["Cu", 3.509, 3.766, 13.749], ["Al", 5.804, 4.941, 14.233], ["Al", 2.325, 6.022, 14.263], ["Al", 4.63, 1.46, 14.299], ["Al", 1.238, 2.622, 14.329], ["Al", 3.492, 3.603, 16.253], ["Al", 0.977, 4.868, 16.44], ["Al", 4.739, 6.13, 16.447], ["Al", 2.22, 1.109, 16.483], ["Al", 6.005, 2.338, 16.49], ["Al", 5.368, 4.215, 18.413], ["Al", 2.867, 5.473, 18.413], ["Al", 0.325, 0.427, 18.429], ["Al", 4.103, 1.707, 18.432], ["Al", 1.603, 2.981, 18.433], ["Al", 4.746, 6.103, 20.428], ["Al", 0.955, 4.84, 20.43], ["Al", 6.013, 2.312, 20.43], ["Al", 2.219, 1.046, 20.43], ["Al", 3.487, 3.578, 20.434], ["Al", 4.112, 1.662, 22.434], ["Al", 5.381, 4.188, 22.433], ["Al", 2.854, 5.455, 22.434], ["Al", 0.324, 0.403, 22.435], ["Al", 1.589, 2.93, 22.435], ["Al", 6.01, 2.279, 24.438], ["Al", 4.746, 6.068, 24.438], ["Al", 3.484, 3.541, 24.436], ["Al", 2.22, 1.015, 24.438], ["Al", 0.957, 4.805, 24.438], ["Al", 1.588, 2.893, 26.442], ["Al", 0.325, 0.367, 26.442], ["Al", 5.378, 4.156, 26.443], ["Al", 4.115, 1.63, 26.442], ["Al", 2.851, 5.419, 26.442]], "upper_crystal": {"fills_the_heights_above_A": 27.444, "vectors_A": [[-2.5264, 1.2632, 0.0], [-1.2632, -2.5264, 0.0], [1.8948, 0.6316, 1.9973]], "atoms_A": [["Al", 4.114, 1.613, 22.45]]}}, "run_times": ["r²SCAN relaxation between two leads, in our DFT code (100 atoms): 14 s on one H200.", "r²SCAN relaxation of a bicrystal and its third vector, in our DFT code, 2 runs (150 atoms): 32 to 165 s each on 32 vCPUs (AMD EPYC, Intel Xeon).", "r²SCAN relaxation between two leads, in our DFT code, 2 runs (100 to 200 atoms): 55 to 170 s each on 32 vCPUs (AMD EPYC).", "r²SCAN transmission in our DFT code, 3 runs (140 to 280 atoms): 1,532 to 3,121 s each on 32 vCPUs (AMD EPYC, Intel Xeon).", "PBEsol transmission in our DFT code, 3 runs (140 to 280 atoms): 899 to 4,829 s each on 32 vCPUs (AMD EPYC, Intel Xeon).", "LAK transmission in our DFT code, 3 runs (140 to 280 atoms): 1,652 to 23,119 s each on 32 vCPUs (AMD EPYC, Intel Xeon).", "r²SCAN relaxation of a bicrystal and its third vector, in our DFT code, 2 runs (75 atoms): 42 to 70 s each on 16 vCPUs (AMD EPYC 9755, Intel Xeon 6975P-C)."]}